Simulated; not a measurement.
{"reaction": "VEt4 + NH3 → VEt3(NH2) + C2H6", "what": "Exchange of Et in tetraethylvanadium with NH3, in the gas", "ligands": {"Et": "ethyl", "NH2": "amido"}, "about": "Each species is calculated as one uncharged molecule in vacuum, in its lowest form found, whatever its form in a real solid, liquid or vapour. Molecules are chosen to fill series, and some have never been made.", "series": ["Exchange of Et in MEt4 with NH3, in the gas", "Exchange of X in VX4 with NH3, in the gas"], "method": {"program": "Our DFT code, in Gaussian basis sets, with all electrons and scalar relativity (X2C).", "structures": "Shapes, conformers and spins were searched with the learned potential OrbMol-v2. The lowest few of each spin were then relaxed in PBE0-D3(BJ), which also gave the harmonic vibrations. That used x2c-TZVPPall on C and H, and the energies' basis on other atoms.", "energies": "Single points on those structures, each with a search for lower electronic states, in x2c-TZVPPall (quadruple zeta from K on) with added diffuse functions, and with no counterpoise correction. Open shells are unrestricted, and so is a singlet where that lowers it. Each species has the spin that is lowest in ωB97M-V, which is the main method. ωB97M(2) is a double hybrid. Its second-order term can fail badly for a partly filled d shell, above all in the first row.", "CCSD(T)": "On restricted Hartree–Fock orbitals, in x2c-TZVPPall, plus MP2's change on going to x2c-QZVPPall with added diffuse functions. Hf to Hg instead have cc-pwCVTZ-PP and cc-pwCVQZ-PP, with core potentials. The valence is correlated, with any shells just under it, and the rest is frozen. It isn't extrapolated to a complete basis.", "ωB97M-V in PySCF": "A repeat in a second code, PySCF, on the same structures, in def2-TZVPPD, which has core potentials beyond Kr and otherwise no relativity.", "thermal_terms": "An ideal gas at 1 bar, of rigid rotors with PBE0-D3(BJ)'s unscaled harmonic vibrations. The entropy of modes under about 100 cm⁻¹ is damped by Grimme's formula. Only one conformer counts, so entropies and free energies of floppy molecules are rough. All the methods share these terms, and the spin–orbit shift.", "charges_and_bond_orders": "Intrinsic charges and spin populations come from our DFT code's own form of intrinsic atomic orbitals, and bond orders are Wiberg–Mayer indices in similar orbitals.", "spin_orbit_coupling": "Only degenerate radicals' first-order lowering is counted, from their PBE0 orbitals, or for a free atom from our DFT code's built-in PBE atom."}, "check_against_measurements": "This reaction counts as unchecked, as the check had too few cases like it. On 30 measured exchange enthalpies (nearly all the mean, per ligand, of replacing all of a centre's halides, methyls or hydrides with HF or water), ωB97M-V is off by a mean of 5 kJ/mol (11%), and passes the marks that were set beforehand.", "check_of_the_search": "Of 139 random reactions that were searched again, with 2.5 times the effort and other random starts, 0 of 263 species and 2 of 32 saddles came out over 4 kJ/mol lower. The largest fall in a barrier was 41 kJ/mol (13%). The reaction enthalpies moved by a mean of 0.1 kJ/mol (0.04%). That leaves out 1 whose repeat hadn't ended.", "products_less_reactants": {"enthalpy_at_298_K_kJ_per_mol": {"ωB97M-V": -109.7, "PBE0-D3(BJ)": -108.2, "r²SCAN-D4": -112.8, "ωB97M(2)": -114.5, "CCSD(T)": -113.0, "ωB97M-V in PySCF": -108.7}, "agreement": "The 6 values agree on its sign. They span 6 kJ/mol, or 6% of ωB97M-V's.", "its_parts_kJ_per_mol": {"ωB97M-V electronic energy": -112.2, "spin–orbit shift": 0.0, "PBE0-D3(BJ) zero-point energy": 5.9, "heating to 298 K": -3.4}, "PBE0-D3(BJ)_entropy_at_298_K_J_per_mol_K": 10, "ωB97M-V_Gibbs_energy_at_1_bar_kJ_per_mol": {"298 K": -113, "500 K": -116, "700 K": -119}, "D3(BJ)_dispersion's_part_of_PBE0's_value_kJ_per_mol": 6.6}, "barrier": {"path": "One step, in the reactant's spin, in which one molecule of the co-reactant binds to the centre, and passes a hydrogen to the leaving ligand's donor atom. No other mechanism was searched, and one may be faster. Any complex of the two reactants isn't calculated here. Where a Lewis acid meets a base such as NH3 or H2O, the barrier from their complex can be higher by 100 kJ/mol or more.", "search": "It's the lowest found in 40 tries with the learned potential OrbMol-v2, refined in PBE0-D3(BJ). Only the potential's own saddle, which lies close by, was followed downhill to both sides.", "check_against_measurements": "This kind of step is unchecked, as the check had no such case. A check on 9 measured activation energies (of β-hydride elimination from alkyls of B, Al and Ga, and of the decay of SiH4, Si2H6 and GeH4) missed its marks, as only 5 gave a saddle in PBE0. With ωB97M-V added for such saddles, 9 of the same cases give one, and ωB97M-V is off by a mean of 10 kJ/mol (6.3%), and most on Si2H6, whose saddle lies under its products. Its changes between like molecules are 83% off, and too few are clear for a verdict.", "from_the_separate_reactants_to_the_saddle_without_tunnelling": {"enthalpy_at_298_K_kJ_per_mol": {"ωB97M-V": 74.4, "PBE0-D3(BJ)": 64.0, "r²SCAN-D4": 58.3, "ωB97M(2)": 64.8, "CCSD(T)": 62.8, "ωB97M-V in PySCF": 73.1}, "agreement": "The 6 values agree on its sign. They span 16 kJ/mol, or 22% of ωB97M-V's.", "its_parts_kJ_per_mol": {"ωB97M-V electronic energy": 76.8, "spin–orbit shift": 0.0, "PBE0-D3(BJ) zero-point energy": 5.0, "heating to 298 K": -7.4}, "PBE0-D3(BJ)_entropy_at_298_K_J_per_mol_K": -167, "ωB97M-V_Gibbs_energy_at_1_bar_kJ_per_mol": {"298 K": 124, "500 K": 157, "700 K": 188}, "D3(BJ)_dispersion's_part_of_PBE0's_value_kJ_per_mol": -14.6}, "saddle_in_PBE0-D3(BJ)": {"imaginary_wavenumber_cm⁻¹": 1332, "breaking": [{"bond": "N–H", "length_Å": 1.265, "order": 0.46}, {"bond": "V–C", "length_Å": 2.292, "order": 0.42}], "forming": [{"bond": "C–H", "length_Å": 1.428, "order": 0.37}, {"bond": "V–N", "length_Å": 2.051, "order": 0.52}], "moving_hydrogen's_intrinsic_charge_e": 0.25, "centre's_intrinsic_charge_e": 1.29, "atoms_Å": "V 0.000 0.000 0.000; C -1.811 1.416 2.008; C -0.806 1.612 0.888; H -1.378 0.865 2.846; H -2.176 2.368 2.405; H -2.686 0.856 1.666; H 0.086 2.160 1.223; H -1.233 2.180 0.051; C -2.108 -0.014 -2.238; C -1.487 -0.860 -1.137; H -2.930 -0.536 -2.741; H -2.522 0.920 -1.848; H -1.384 0.255 -3.010; H -2.265 -1.204 -0.445; H -1.034 -1.770 -1.554; C 1.479 -0.273 -2.680; C 1.021 0.716 -1.625; H 1.967 0.217 -3.530; H 2.201 -0.992 -2.280; H 0.644 -0.854 -3.079; H 0.264 1.397 -2.039; H 1.856 1.331 -1.272; C 0.319 -2.245 2.655; C -0.335 -1.826 1.345; H 0.614 -1.376 3.252; H 1.218 -2.843 2.487; H -0.354 -2.844 3.273; H -0.685 -2.691 0.778; H -1.221 -1.219 1.562; N 1.867 -0.638 0.562; H 0.907 -1.439 0.756; H 2.610 -0.654 -0.118; H 2.243 -0.616 1.499"}}, "rates": {"method": "Transition-state theory for this one path, with no tunnelling or recrossing, for a free precursor molecule in 100 Pa of the co-reactant. It's capped where the step or its reverse would outrun the collisions of hard spheres 5 Å across. Where the two bind by over about 90 kJ/mol, most of the precursor can be held as their complex, and reacts more slowly than this. It's the forward rate alone, in the high-pressure limit, so a small molecule at a reactor's pressure can be far slower, and a surface far faster. The rates aren't checked against measurements, and an error of 10 kJ/mol changes one 8-fold at 300 °C. The methods share their entropies, whose error can be tenfold too, and isn't in the spread.", "200 °C": {"log10_of_the_rate_per_s": {"ωB97M-V": -6.8, "PBE0-D3(BJ)": -5.7, "r²SCAN-D4": -5.0, "ωB97M(2)": -5.8, "CCSD(T)": -5.5}, "spread_across_methods_in_powers_of_ten": 1.8, "in_ωB97M-V": {"set_by": "the saddle", "ΔH_kJ_per_mol": 74, "log10_of_the_prefactor_of_exp(−ΔH/RT)_per_s": 1.4}}, "300 °C": {"log10_of_the_rate_per_s": {"ωB97M-V": -5.2, "PBE0-D3(BJ)": -4.3, "r²SCAN-D4": -3.8, "ωB97M(2)": -4.4, "CCSD(T)": -4.2}, "spread_across_methods_in_powers_of_ten": 1.5, "in_ωB97M-V": {"set_by": "the saddle", "ΔH_kJ_per_mol": 75, "log10_of_the_prefactor_of_exp(−ΔH/RT)_per_s": 1.6}}, "400 °C": {"log10_of_the_rate_per_s": {"ωB97M-V": -4.1, "PBE0-D3(BJ)": -3.3, "r²SCAN-D4": -2.9, "ωB97M(2)": -3.4, "CCSD(T)": -3.2}, "spread_across_methods_in_powers_of_ten": 1.2, "in_ωB97M-V": {"set_by": "the saddle", "ΔH_kJ_per_mol": 75, "log10_of_the_prefactor_of_exp(−ΔH/RT)_per_s": 1.8}}}, "species": [{"species": "VEt4", "name": "tetraethylvanadium", "formula": "C8H20V", "spin": "doublet", "⟨S²⟩_in_ωB97M-V": 0.769, "starts_relaxed": {"by the learned potential": 44, "by DFT, until clearly higher": 3}, "in_PBE0-D3(BJ)": {"bonds_to_the_centre": [{"ligand": "Et", "count": 4, "distances_Å": {"V–C": 2.012}, "bond_order": 0.86, "relaxed_force_constant_N_per_m": 189, "ligand's_intrinsic_charge_e": -0.32}], "angles_degrees": {"C–V–C": [105, 111, 112]}, "centre's_charge_e": {"intrinsic": 1.29, "Bader": 1.69}, "centre's_intrinsic_spin_population": 1.18, "dipole_moment_D": 0.01, "highest_filled_level_eV": -6.05, "orbital_gap_eV": 4.31, "zero_point_energy_kJ_per_mol": 664.3, "entropy_at_298_K_J_per_mol_K": 533, "strongest_harmonic_infrared_bands_[cm⁻¹,km/mol]": [[484, 89], [569, 76], [3022, 190], [3081, 94], [3105, 109]], "atoms_Å": "V 0.000 0.000 0.000; C -1.332 1.486 2.259; C -0.319 1.630 1.136; H -1.115 0.621 2.892; H -1.356 2.361 2.917; H -2.343 1.354 1.867; H 0.700 1.781 1.530; H -0.538 2.492 0.494; C -1.891 0.812 -2.201; C -1.670 -0.215 -1.103; H -2.745 0.565 -2.841; H -2.081 1.803 -1.784; H -1.019 0.898 -2.856; H -2.539 -0.298 -0.439; H -1.496 -1.221 -1.521; C 1.832 -0.788 -2.257; C 1.644 0.222 -1.137; H 2.662 -0.526 -2.922; H 2.041 -1.784 -1.861; H 0.939 -0.869 -2.882; H 1.454 1.234 -1.534; H 2.532 0.297 -0.498; C 1.395 -1.512 2.204; C 0.353 -1.642 1.107; H 1.196 -0.653 2.852; H 2.396 -1.376 1.787; H 1.435 -2.394 2.851; H 0.555 -2.495 0.448; H -0.656 -1.798 1.525"}}, {"species": "NH3", "name": "ammonia", "formula": "H3N", "smiles": "N", "spin": "singlet"}, {"species": "VEt3(NH2)", "name": "amidotriethylvanadium", "formula": "C6H17NV", "spin": "doublet", "⟨S²⟩_in_ωB97M-V": 0.767, "starts_relaxed": {"by the learned potential": 32, "by DFT, until clearly higher": 3}, "in_PBE0-D3(BJ)": {"bonds_to_the_centre": [{"ligand": "Et", "count": 3, "distances_Å": {"V–C": 2.019}, "bond_order": 0.86, "relaxed_force_constant_N_per_m": 193, "ligand's_intrinsic_charge_e": -0.33}, {"ligand": "NH2", "count": 1, "distances_Å": {"V–N": 1.834}, "bond_order": 1.09, "relaxed_force_constant_N_per_m": 348, "ligand's_intrinsic_charge_e": -0.32}], "angles_degrees": {"C–V–C": [106, 109], "C–V–N": [107, 113]}, "centre's_charge_e": {"intrinsic": 1.29, "Bader": 1.77}, "centre's_intrinsic_spin_population": 1.17, "dipole_moment_D": 0.95, "highest_filled_level_eV": -6.06, "orbital_gap_eV": 4.51, "zero_point_energy_kJ_per_mol": 564.7, "entropy_at_298_K_J_per_mol_K": 507, "strongest_harmonic_infrared_bands_[cm⁻¹,km/mol]": [[445, 74], [595, 74], [724, 126], [3022, 152], [3107, 85]], "atoms_Å": "V 0.000 0.000 0.000; C -0.743 -1.283 2.629; C -0.770 0.030 1.866; H -1.040 -1.167 3.677; H -1.421 -2.012 2.179; H 0.256 -1.730 2.633; H -1.773 0.471 1.859; H -0.099 0.773 2.329; C 0.738 2.094 -2.070; C 0.140 1.888 -0.689; H 0.691 3.139 -2.394; H 0.221 1.497 -2.825; H 1.790 1.799 -2.093; H -0.914 2.207 -0.652; H 0.668 2.473 0.076; C 2.815 -0.014 1.082; C 1.892 -0.687 0.080; H 2.406 -0.047 2.095; H 3.802 -0.486 1.122; H 2.975 1.038 0.832; H 1.731 -1.748 0.330; H 2.301 -0.661 -0.937; N -1.094 -1.058 -1.023; H -0.983 -2.053 -1.163; H -1.949 -0.747 -1.465"}}, {"species": "C2H6", "name": "ethane", "formula": "C2H6", "smiles": "CC", "spin": "singlet"}], "run_times": ["search over shapes, conformers and spins, with the learned potential OrbMol-v2, 4 runs (4 to 29 atoms): 11 to 303 s each on 4 vCPUs (AMD EPYC, Intel Xeon).", "PBE0-D3(BJ) relaxations and vibrations, in our DFT code (29 atoms): 844 s on 16 vCPUs (AMD EPYC).", "single points in four functionals, with PBE0's charges and bond orders, in our DFT code, 2 runs (29 to 33 atoms): 398 to 435 s each on 16 vCPUs (AMD EPYC).", "PBE0-D3(BJ) relaxations and vibrations, in our DFT code, 2 runs (4 to 8 atoms): 7 to 12 s each on 4 vCPUs (AMD EPYC).", "single points in four functionals, with PBE0's charges and bond orders, in our DFT code, 2 runs (4 to 8 atoms): 15 to 19 s each on 4 vCPUs (AMD EPYC).", "PBE0-D3(BJ) relaxations and vibrations, in our DFT code (25 atoms): 1,385 s on 8 vCPUs (Intel Xeon).", "single points in four functionals, with PBE0's charges and bond orders, in our DFT code (25 atoms): 519 s on 8 vCPUs (AMD EPYC).", "CCSD(T) in a triple-zeta basis, and MP2 in a quadruple-zeta one, in our DFT code, 3 runs (25 to 33 atoms): 104 to 273 s each on one H200.", "CCSD(T) in a triple-zeta basis, and MP2 in a quadruple-zeta one, in our DFT code, 2 runs (4 to 8 atoms): 3 to 8 s each on 4 vCPUs (AMD EPYC).", "search for the saddle point, with the learned potential OrbMol-v2 (33 atoms): 1,409 s on 4 vCPUs (AMD EPYC).", "PBE0-D3(BJ) saddle search and vibrations, in our DFT code (33 atoms): 365 s on 16 vCPUs (AMD EPYC)."]}